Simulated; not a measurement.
{"formula": "Ga3AlO6", "space_group": "R-3", "property": "Raman spectrum", "method": {"name": "harmonic modes at Γ, from force constants, Born charges and Raman tensors by perturbation theory in r²SCAN, with Placzek's formula for a powder's areas at 532 nm and 300 K, off resonance", "program": "The DFT code, with our own scripts for the modes, their symmetries and their areas", "known_error": "In our tests on 40 insulators, half of 110 measured Raman lines were met within 1.4%, and nine in ten within 7%; the line of largest area was the one that is measured strongest in 8 of 10 crystals (whose spectra we took from memory), and no efficiency was set against a measured one."}, "notes": ["Strongest means of largest area. Widths aren't calculated, and a narrow line may stand taller.", "Only a few kinds of bond are examined in naming a mode's motion, so it may also stretch others.", "The remaining notes are on the crystal's structure and ground state.", "The gap in r²SCAN is typically 20 to 30% too narrow, by our tests."], "structure": {"cell": {"a": 4.929, "c": 26.675}, "sites": [["Ga", "6c", 0, 0, 0.0737], ["Ga", "6c", 0, 0, 0.1784], ["Ga", "6c", 0, 0, 0.3213], ["Al", "6c", 0, 0, 0.4258], ["O", "18f", 0.001, 0.2994, 0.3759], ["O", "18f", 0.0109, 0.6955, 0.1246]], "relaxed_in": "r²SCAN", "starting_structure": "an ordered model of a disordered alloy, made by putting other elements into a structure from the Materials Project or the Crystallography Open Database and relaxing it with the learned potential PET-OMat"}, "values": {"lines_allowed_by_symmetry": 20, "strongest_line_cm-1": 624, "strongest_line_percent_of_area": 24, "strongest_line_efficiency_1e-9_per_cm_per_sr": 13, "total_efficiency_1e-9_per_cm_per_sr": 53, "lines": [{"frequency_cm-1": 145, "symmetry": "Eg", "area_percent_of_strongest": 8, "kinetic_energy_and_motion": "Ga 65%, O 23%"}, {"frequency_cm-1": 164, "symmetry": "Ag", "area_percent_of_strongest": 4, "kinetic_energy_and_motion": "Ga 98%"}, {"frequency_cm-1": 179, "symmetry": "Ag", "area_percent_of_strongest": 18, "kinetic_energy_and_motion": "Ga 94%"}, {"frequency_cm-1": 237, "symmetry": "Ag", "area_percent_of_strongest": 16, "kinetic_energy_and_motion": "Ga 93%"}, {"frequency_cm-1": 257, "symmetry": "Eg", "area_percent_of_strongest": 13, "kinetic_energy_and_motion": "Ga 89%"}, {"frequency_cm-1": 294, "symmetry": "Eg", "area_percent_of_strongest": 8, "kinetic_energy_and_motion": "Ga 93%"}, {"frequency_cm-1": 331, "symmetry": "Eg", "area_percent_of_strongest": 21, "kinetic_energy_and_motion": "O 85%"}, {"frequency_cm-1": 338, "symmetry": "Ag", "area_percent_of_strongest": 13, "kinetic_energy_and_motion": "Al 56%, O 40%"}, {"frequency_cm-1": 354, "symmetry": "Eg", "area_percent_of_strongest": 5, "kinetic_energy_and_motion": "O 73%, Ga 19%"}, {"frequency_cm-1": 400, "symmetry": "Eg", "area_percent_of_strongest": 11, "kinetic_energy_and_motion": "O 73%, Al 22%"}, {"frequency_cm-1": 453, "symmetry": "Eg", "area_percent_of_strongest": 40, "kinetic_energy_and_motion": "O 82%; stretches Ga–O"}, {"frequency_cm-1": 487, "symmetry": "Eg", "area_percent_of_strongest": 1, "kinetic_energy_and_motion": "O 57%, Al 39%"}, {"frequency_cm-1": 488, "symmetry": "Ag", "area_percent_of_strongest": 4, "kinetic_energy_and_motion": "O 86%"}, {"frequency_cm-1": 494, "symmetry": "Ag", "area_percent_of_strongest": 14, "kinetic_energy_and_motion": "O 93%"}, {"frequency_cm-1": 581, "symmetry": "Ag", "area_percent_of_strongest": 37, "kinetic_energy_and_motion": "O 99%; stretches Ga–O"}, {"frequency_cm-1": 624, "symmetry": "Ag", "area_percent_of_strongest": 100, "kinetic_energy_and_motion": "O 98%; stretches Ga–O"}, {"frequency_cm-1": 637, "symmetry": "Eg", "area_percent_of_strongest": 6, "kinetic_energy_and_motion": "O 95%; stretches Ga–O"}, {"frequency_cm-1": 699, "symmetry": "Eg", "area_percent_of_strongest": 36, "kinetic_energy_and_motion": "O 97%; stretches Ga–O"}, {"frequency_cm-1": 714, "symmetry": "Ag", "area_percent_of_strongest": 57, "kinetic_energy_and_motion": "O 99%; stretches Ga–O"}, {"frequency_cm-1": 741, "symmetry": "Ag", "area_percent_of_strongest": 8, "kinetic_energy_and_motion": "O 76%, Al 18%; stretches Ga–O and Al–O"}], "optical_modes_by_where_symmetry_allows_them": {"Raman": "10Ag + 10Eg", "infrared": "9Au + 9Eu"}, "mean_electronic_permittivity": 3.75}, "ground_state": {"method": "r²SCAN", "program": "dft", "energy_above_hull_meV_per_atom": 21, "magnetic_order": "none"}, "notes_on_the_results": {"notes": ["In the vibration at 624 cm⁻¹, with the largest move of an atom taken as 0.1 Å, the first-order changes of length include +0.02 to +0.09 Å for Al–O (1.87 to 1.98 Å long, and changing most at 1.98) and −0.05 to +0.07 Å for Ga–O (1.91 to 2.10 Å long, and changing most at 2.07).", "A separate calculation of its harmonic spectrum, by frozen waves, found no imaginary mode at its own wavevectors."]}, "run_times": {"this_property": ["r²SCAN DFPT Γ-point phonons, permittivity and Born charges with their ground state (20 atoms, 50 k-points, further k-points of its own for the field's response): 22 s on 16 vCPUs (AMD EPYC).", "r²SCAN DFPT Raman tensors and χ⁽²⁾ with their ground state (20 atoms, 4×4×4 k-mesh, 5×5×5 k-mesh for the density and further k-points of its own for the field's response): 54 s on 16 vCPUs (AMD EPYC).", "Together these used 20 vCPU-minutes."]}}